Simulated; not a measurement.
{"formula": "Ac3Ni2ScO9", "space_group": "P-3m1", "property": "relaxed structure and formation energy", "method": {"name": "r²SCAN+U (U = 2.4 eV on Ni)", "program": "dft", "known_error": "On oxides and halides with a U in our tests, it missed measured formation enthalpies by 0.03 eV per atom and volumes by 1% on average."}, "notes": ["A learned potential took the relaxation's first steps, and DFT finished it. No distortion of lower symmetry was looked for, except any that an order of spins or orbitals brings, so the crystal may be unstable against one.", "The values with spin–orbit coupling rest on a further run, with no atom moved and the spins started along c. All the others leave it out.", "The hull is built from a list of measured and predicted phases of these elements, in the same method. Most of those were relaxed by a learned potential and then loosely by DFT, which in a few left the potential's cell as it was.", "The energies of the metals with a U, and of O₂, F₂ and Cl₂, each have a shift that is fitted to measured formation enthalpies.", "The states at the Fermi level are averaged over about 0.1 eV.", "A label such as Ac1 counts that element's sites, in the structure's order.", "Our list of phases has no other structure of this formula, so none was compared.", "Actinium has no stable isotope, so this crystal is radioactive.", "r²SCAN+U can choose the wrong magnetic order, or give one to a crystal that really has none."], "caution": "Some of these results are doubtful; see the notes after them.", "structure": {"cell": {"a": 5.6, "c": 6.865}, "sites": [["Ni", "2d", "1/3", "2/3", 0.3349], ["Sc", "1a", 0, 0, 0], ["Ac", "1b", 0, 0, 0.5], ["Ac", "2d", "1/3", "2/3", 0.8242], ["O", "3f", 0.5, 0, 0.5], ["O", "6i", 0.1706, 0.8294, 0.174]], "relaxed_in": "r²SCAN+U (U = 2.4 eV on Ni)", "before_relaxation": {"source": "a calculated one from the Alexandria database", "space_group": "P-3m1", "cell": {"a": 5.641, "c": 6.913}, "sites": [["Ni", "2d", "1/3", "2/3", 0.3346], ["Sc", "1a", 0, 0, 0], ["Ac", "1b", 0, 0, 0.5], ["Ac", "2d", "1/3", "2/3", 0.8229], ["O", "3f", 0.5, 0, 0.5], ["O", "6i", 0.17, 0.83, 0.1736]]}}, "values": {"formation_energy_eV_per_atom": -2.932, "energy_above_hull_meV_per_atom": 25, "band_gap_eV": 0.0, "states_at_fermi_level_per_eV_per_atom": 0.05, "unenhanced_sommerfeld_coefficient_mJ_per_K2_per_mol_of_atoms": 0.12, "density_g_per_cm3": 8.79, "volume_Å3_per_atom": 12.43, "magnetic_order": "ferromagnetic", "kind_of_order_is_decided_in_this_method": true, "net_moment_μB_per_formula_unit": 2.0, "formation_energy_with_spin_orbit_eV_per_atom": -2.927, "band_gap_with_spin_orbit_eV": 0.0, "states_at_fermi_level_with_spin_orbit_per_eV_per_atom": 0.05, "dimensions_of_bonding": 3, "is_polar": false, "nearest_neighbours_Å": {"Ni–O": 1.93, "Sc–O": 2.04, "Ac–O": 2.75}, "neighbours": {"Ni": "6 O (3 at 1.93 and 3 at 1.97 Å) [NiO₆ octahedron]", "Sc": "6 O at 2.04 Å [ScO₆ octahedron]", "Ac1": "12 O (6 at 2.78 and 6 at 2.80 Å) [AcO₁₂ cuboctahedron]", "Ac2": "12 O (3 at 2.75, 6 at 2.80 and 3 at 2.87 Å) [AcO₁₂ cuboctahedron]", "O1": "2 Ni at 1.97 Å (180° apart) and 4 Ac (2 at 2.75 and 2 at 2.80 Å)", "O2": "1 Ni at 1.93 Å, 1 Sc at 2.04 Å (Ni–O–Sc 179°) and 4 Ac (1 at 2.78, 2 at 2.80 and 1 at 2.87 Å)"}, "shortest_distances_of_other_pairs_Å": {"Ni–Ac": 3.36, "Sc–Ac": 3.43, "Ac–Ac": 3.93, "Ni–Ni": 3.95, "Ni–Sc": 3.97}, "lowest_mixture_of_other_formulas": [{"formula": "AcNiO3", "space_group": "Pm-3m", "share_of_atoms": 0.667, "formation_energy_eV_per_atom": -2.481, "structure_is_from": "the Materials Project"}, {"formula": "AcScO3", "space_group": "Pnma", "share_of_atoms": 0.333, "formation_energy_eV_per_atom": -3.912, "structure_is_by_analogy": true}], "energy_above_that_mixture_meV_per_atom": 25}, "notes_on_the_results": {"notes": ["Through its 6 O, Ni shares faces with 8 Ac, and corners with 3 Ni (Ni–O–Ni 180°) and 3 Sc. Through its 6 O, Sc shares faces with 8 Ac, and corners with 6 Ni. Through its 12 O, Ac1 shares faces with 6 Ni, 2 Sc and 6 Ac, and corners with 12 Ac. Through its 12 O, Ac2 shares faces with 5 Ni, 3 Sc and 6 Ac, and corners with 12 Ac.", "The formation energy is relative to Ni's fitted energy, hcp Sc (ferromagnetic in r²SCAN, unlike the real metal; the moments lower that metal by about 40 meV per Sc atom), fcc Ac and O₂'s fitted energy.", "The Ni ions lie on a symmetry axis and, by a rough count from the net moment, may have their d level partly filled, and no run started from a Jahn–Teller distortion that alternates from ion to ion. So r²SCAN+U could have missed a gap that needs such a distortion, or an order of the orbitals or charges.", "Occupations of the d shells' natural orbitals, out of 1 for each spin, with U = 2.4 eV on Ni: Ni, majority 1.00 × 3, 0.84 × 2 and minority 0.99 × 3, 0.25 × 2.", "The electrons with a U may settle in several states, and this is the lowest that a search found in this cell.", "It has no gap, as the valence and conduction bands overlap, by at least 0.25 eV.", "With spin–orbit coupling it has no gap, as the valence and conduction bands, of both spins together, overlap by at least 0.25 eV. Without it there is none, as they overlap by at least 0.25 eV. The two overlaps come from different k-points, so a change in them needn't all be the coupling's.", "The crystal comes out as a metal with its U, which suits insulators: a U favours moments, and an order of charges or orbitals that would open a gap can be missed."]}, "run_times": {"relaxation_and_ground_state": ["The learned potential PET-OMat, first guess at the structure, which DFT may not use (15 atoms): 6 s on 4 vCPUs (AMD EPYC).", "r²SCAN+U single point, 22 runs (15 atoms): from 18 s (36 k-points, spin-polarised, light settings) to 2.7 min (4×4×4 k-mesh, spin-polarised) on 4 vCPUs (Intel Xeon), summing to 30 min.", "r²SCAN+U single point, 11 runs (spin-polarised): from 12 s (15 atoms, 384 k-points, light settings) to 3.3 min (60 atoms, 96 k-points, light settings) on 16 vCPUs, summing to 11 min.", "r²SCAN+U search for the lowest filling of the orbitals, 3 runs (15 atoms, 18 k-points, spin-polarised, light settings): 22 to 51 s each on 4 vCPUs (Intel Xeon), summing to 1.9 min.", "r²SCAN+U relaxation (15 atoms, 288 k-points, spin-polarised, 7 steps): 3.4 min on 16 vCPUs (Intel Xeon).", "r²SCAN+U single point with band energies, 4 runs (15 atoms, 486 k-points, spin-polarised): from 19 s (bands at 17 k-points) to 2.3 min (bands at 396 k-points) on 16 vCPUs, summing to 4.3 min.", "r²SCAN+U single point with density of states (15 atoms, 135 k-points, 1,080-point k-mesh for the density of states, spin-polarised): 46 s on 16 vCPUs (Intel Xeon).", "r²SCAN+U+SOC single point with density of states (15 atoms, 135 k-points, 1,080-point k-mesh for the density of states): 4.8 min on 16 vCPUs (Intel Xeon).", "r²SCAN+U+SOC single point with band energies (15 atoms, 135 k-points, bands at 13 k-points): 2.0 min on 16 vCPUs (Intel Xeon).", "Together these used 9.1 vCPU-hours."]}}